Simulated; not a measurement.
{"formula": "YMgCrS4", "space_group": "Imma", "property": "magnetic ordering temperature, exchange couplings and magnons", "method": {"name": "r²SCAN fit to collinear orders' energies, with a classical Monte Carlo", "program": "The DFT code and UppASD 6.0.2", "known_error": "On insulators in our tests, it came within a quarter of the measured ordering temperature for 8 of 17, and was mostly too high."}, "notes": ["The couplings are from the energies of collinear orders, with the relaxed crystal held. 13 runs were made, in cells of up to 28 atoms. The k-meshes have 18 to 27 points.", "The magnons are from linear spin-wave theory without anisotropy.", "The Curie–Weiss temperature is much rougher than an ordering temperature, and can have the wrong sign where couplings compete.", "A coupling's neighbours are the number of such pairs that an atom of its first site has, on average.", "With the same couplings, quantum spins S would have mean-field and Curie–Weiss temperatures (S + 1)/S times as large as these classical ones.", "For Cr, Mn, Fe and Ni, r²SCAN's couplings are about 1.2 to 2.2 times too strong (judging by Alaei et al., arXiv:2504.15764). Classical spins order too low, which partly hides that in the temperature.", "The remaining notes are on the crystal's structure and ground state.", "r²SCAN can choose the wrong magnetic order, or give one to a crystal that really has none."], "caution": "Some of these results are doubtful; see the notes after them.", "structure": {"cell": {"a": 7.458, "b": 7.632, "c": 10.681}, "sites": [["Y", "4a", 0, 0, 0], ["Mg", "4e", 0, 0.25, 0.623], ["Cr", "4c", 0.25, 0.25, 0.25], ["S", "8h", 0, 0.0321, 0.2538], ["S", "8i", 0.2499, 0.25, 0.0209]], "relaxed_in": "r²SCAN", "starting_structure": "a calculated one from the Materials Project"}, "values": {"neel_temperature_K": 41, "mean_field_temperature_K": 82, "curie_weiss_temperature_K": 46, "model_keeps_the_order": true, "magnon_bandwidth_meV": 29, "fastest_magnon_speed_km_per_s": 2.9, "slowest_magnon_speed_km_per_s": 1.8, "mean_spins_with_what_they_induce_μB": {"Cr": 3.0}, "chief_couplings": [{"pair": "Cr–Cr", "distance_Å": 3.73, "neighbours": 2, "spins": "parallel", "J_meV": 9.6}, {"pair": "Cr–Cr", "distance_Å": 7.46, "neighbours": 2, "spins": "parallel", "J_meV": -1.3}, {"pair": "Cr–Cr", "distance_Å": 7.55, "neighbours": 4, "spins": "opposed", "J_meV": -0.7}, {"pair": "Cr–Cr", "distance_Å": 7.55, "neighbours": 4, "spins": "opposed", "J_meV": -0.42}]}, "ground_state": {"method": "r²SCAN", "program": "dft", "energy_above_hull_meV_per_atom": 74, "magnetic_order": "antiferromagnetic"}, "notes_on_the_results": {"notes": ["They are fitted to E = −Σ J e·e over pairs of unit vectors, so a positive J favours parallel spins. There are 5 couplings, out to 7.5 Å, which take in those of longer bonds. Of the couplings, 1 is too small to tell from none, and taken as none. The fit misses the energies by 0.28 meV per spin, where those energies span 24 meV per spin. So large a misfit could hide weak couplings that matter, so the results are rough.", "All of one atom's couplings add up to: Cr +21.1 meV. In such a sum each counts as positive where it favours this order. In the model, parallel spins lie 4.6 meV per spin above this order, with the structure held.", "In the model this order is stable against every small turn, so no spiral, canting or other order lies lower.", "The remaining notes are on the crystal's structure and ground state.", "Without a U, the gap in r²SCAN of a compound with moments on an open d shell can be several times too narrow."]}, "run_times": {"this_property": ["r²SCAN single point, 11 runs (28 atoms, spin-polarised): from 9 s to 16 s (both of those: 18 k-points) on 16 vCPUs (AMD EPYC), summing to 2.1 min.", "r²SCAN single point, 2 runs (14 atoms, 3×3×3 k-mesh, spin-polarised): 14 to 15 s each on 4 vCPUs (AMD EPYC).", "UppASD, classical Heisenberg Monte Carlo temperature scan with the model's ground state and spin waves (4 spins and 24 couplings per cell, supercells of some thousands of spins): 28 s on 16 vCPUs (AMD EPYC).", "Together these used 43 vCPU-minutes."]}}